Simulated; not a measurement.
{"formula": "C16H16N4O6S2", "space_group": "P-1", "property": "orbital make-up of the electronic states", "method": {"name": "r²SCAN+rVV10, with Löwdin's projections of the states", "program": "our DFT code", "known_error": "In our tests on 61 crystals, our DFT code and VASP agreed within 0.05 eV on a centre and 1 point on a share nine times in ten, but another choice of orbitals often changes a share by 10 to 60% of itself, and typically moves a centre by 0.1 eV, or by 0.3 for an early metal's d and 0.7 for a metal's p."}, "notes": ["Our DFT code projects the states on free atoms' orbitals, made orthogonal by Löwdin's method, and our own script averages over energy, so counts and shares are approximate.", "A shell's centre is the mean energy of the middle 80% of its filled states, over all its element's atoms, and its marks are the means around their 10% and 90% points. Its count includes its share of the bonds, so a formally empty shell has one too.", "Energies are from the valence-band top, and states are counted down to −12 eV. A shell may have gaps between its marks, so its centre is a mean and needn't be a level. Weight in a distant band can pull a mark far out, and the centre too.", "The shares of the highest filled and the lowest empty state are means over any states that are degenerate with them. Those within 0.3 eV can differ, since a flatter band nearby can outweigh that state.", "The rest of the states lies in shells that aren't named, such as most elements' outer s, or in no orbital, as between the atoms.", "The remaining notes are on the crystal's structure and ground state.", "In a crystal of molecules, the gap in r²SCAN+rVV10 was typically 35 to 45% narrower than by G₀W₀ in our tests."], "caution": "Some of these results are doubtful; see the notes after them.", "structure": {"cell": {"a": 6.59, "b": 6.541, "c": 10.116, "alpha": 96.3, "beta": 102.64, "gamma": 95.17}, "sites": [["C", "2i", 0.0224, 0.2998, 0.1198], ["C", "2i", 0.0529, 0.5344, 0.9501], ["C", "2i", 0.1895, 0.2063, 0.0916], ["C", "2i", 0.2258, 0.4355, 0.9251], ["C", "2i", 0.2916, 0.2752, 0.9936], ["C", "2i", 0.3964, 0.6976, 0.3109], ["C", "2i", 0.4008, 0.2191, 0.6382], ["C", "2i", 0.4567, 0.7344, 0.5361], ["H", "2i", 0.1647, 0.5959, 0.4159], ["H", "2i", 0.2432, 0.0801, 0.1456], ["H", "2i", 0.2293, 0.1375, 0.428], ["H", "2i", 0.3077, 0.4897, 0.8517], ["H", "2i", 0.3063, 0.6566, 0.2074], ["H", "2i", 0.2792, 0.1713, 0.6881], ["H", "2i", 0.4238, 0.2003, 0.9741], ["H", "2i", 0.4346, 0.7344, 0.6388], ["O", "2i", 0.0208, 0.0484, 0.3022], ["O", "2i", 0.0611, 0.601, 0.6436], ["O", "2i", 0.3142, 0.8485, 0.8093], ["N", "2i", 0.3114, 0.6703, 0.4215], ["N", "2i", 0.3682, 0.1974, 0.4985], ["S", "2i", 0.0935, 0.7822, 0.7489]], "relaxed_in": "r²SCAN+rVV10", "starting_structure": "a measured one from the Crystallography Open Database"}, "values": {"filled_shells": {"C 2p": {"electrons_per_atom": 2.8, "centre_eV": -5.06, "lower_mark_eV": -10.0, "upper_mark_eV": -1.0}, "H 1s": {"electrons_per_atom": 0.6, "centre_eV": -7.06, "lower_mark_eV": -11.1, "upper_mark_eV": -3.9}, "O 2p": {"electrons_per_atom": 4.9, "centre_eV": -3.22, "lower_mark_eV": -6.9, "upper_mark_eV": -1.1}, "N 2p": {"electrons_per_atom": 3.6, "centre_eV": -6.88, "lower_mark_eV": -11.5, "upper_mark_eV": -2.9}, "S 3p": {"electrons_per_atom": 1.5, "centre_eV": -6.9, "lower_mark_eV": -10.8, "upper_mark_eV": -4.6}}, "shares_within_0.3_eV_of_the_valence_band_top_percent": {"C 2p": 89, "O 2p": 10, "the rest": 1}, "shares_within_0.3_eV_of_the_conduction_band_bottom_percent": {"C 2p": 91, "O 2p": 3, "S 3p": 1, "the rest": 4}, "shares_of_the_highest_filled_state_percent": {"C 2p": 88, "O 2p": 11, "the rest": 1}, "shares_of_the_lowest_empty_state_percent": {"C 2p": 91, "O 2p": 4, "S 3p": 1, "the rest": 4}}, "ground_state": {"method": "r²SCAN+rVV10", "program": "our DFT code", "energy_above_hull_meV_per_atom": 206, "magnetic_order": "none"}, "notes_on_the_results": {"notes": ["What a shell has below the lowest energy that is counted, as in the 2s bands of N, O and F, is left out, so its count can be short. That limit may run through a band here, so the marks and centres of C 2p, H 1s, N 2p and S 3p may depend on it.", "The remaining notes are on the crystal's structure and ground state.", "Its volume ends 6% smaller than in the measured structure from which it began. The calculation leaves out thermal and zero-point expansion."]}, "run_times": {"this_property": ["Our DFT code, r²SCAN+rVV10 single point with density of states (44 atoms, 48 k-points, 486-point k-mesh for the density of states): 69 s on 16 vCPUs (AMD EPYC)."]}}